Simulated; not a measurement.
{"formula": "KAu3Te2", "space_group": "P-3m1", "property": "refractive index and optical absorption", "method": {"name": "r²SCAN with spin–orbit coupling, by independent particles, with the shift that would give HSE06's gap without the coupling, and without excitons, local fields or phonons", "program": "dft", "known_error": "In our tests it missed 15 measured gaps of compounds of Tl, Pb or Bi by 0.4 eV on average, mostly too low, and eight refractive indices were 4% too high."}, "notes": ["Each transition is smeared by 0.1 eV, which limits how well an onset is placed.", "The onsets share the error of HSE06's gap. In our tests on 150 semiconductors to which it gave 1 to 4 eV, HSE06 missed the measured gap by 0.3 eV on average, and was up to about 1 eV too narrow in ionic ones.", "The remaining notes are on the crystal's structure and ground state.", "Without spin–orbit coupling, a narrow gap in r²SCAN+rVV10 of a compound of Sb, Te, Hg or Tl can be too wide as well as too narrow.", "With spin–orbit coupling a gap in r²SCAN+rVV10 is usually too narrow, so it needn't be nearer the real one than the gap without."], "caution": "Some of these results are doubtful; see the notes after them.", "values": {"refractive_index_at_long_wavelengths": 2.92, "electronic_permittivity": 8.53, "refractive_index_at_589_nm": 3.55, "refractive_index_at_589_nm_by_polarisation": {"across c": 3.66, "along c": 3.36}, "birefringence_at_long_wavelengths": 0.109, "birefringence_at_589_nm": 0.305, "abbe_number": null, "onset_of_direct_absorption_at_1_per_μm_eV": 1.69, "onset_above_band_gap_eV": 0.75, "onset_of_direct_absorption_at_10_per_μm_eV": 2.13, "direct_absorption_at_589_nm_per_μm": 9.6, "efficiency_of_an_ideal_solar_cell_0.5_μm_thick_by_direct_absorption_percent": 13.1}, "structure": {"cell": {"a": 5.961, "c": 6.08}, "sites": [["K", "1a", 0, 0, 0], ["Au", "3f", 0.5, 0, 0.5], ["Te", "2d", "1/3", "2/3", 0.171]], "relaxed_in": "r²SCAN+rVV10", "starting_structure": "a calculated one from the Alexandria database"}, "ground_state": {"method": "r²SCAN+rVV10", "program": "dft", "energy_above_hull_meV_per_atom": 77, "magnetic_order": "none"}, "notes_on_the_results": {"notes": ["Every transition is moved up by 0.38 eV, which without the coupling would make the least direct gap 1.96 eV, as in HSE06. The coupling narrows r²SCAN's least direct gap by 0.27 eV, to 1.31 eV, which the shift makes 1.69 eV. It narrows r²SCAN's band gap by 0.33 eV, and the same change turns the 1.26 eV in HSE06 into 0.93 eV.", "Some polarisation reaches 1 per μm at 1.69 eV, and at 2.18 eV all of them do, a spread of 0.49 eV. By axis, it is first reached at 1.69 eV across c and 2.18 eV along c.", "Up to 9 eV, the mean ε₂, smoothed by 0.1 eV, has peaks of 11 at 2.9 eV and 10 at 4.2 eV.", "Light of 589 nm lies above the direct gap, so the index there is the real part of a complex one, which we haven't tested and which can change fast with the wavelength. The mean index rises by 0.3744 from 656 to 486 nm, for an Abbe number of 6.8, which doesn't count, since the crystal absorbs at or near those wavelengths.", "Sunlight (AM1.5G) offers 51.6 mA/cm² above the band gap of 0.93 eV, of which a film 500 nm thick on a mirror, with no reflection at its front, absorbs 22.7 by direct transitions. With only the radiative loss of a perfect absorber with that gap, a film's efficiency would be 13.1%. With so indirect a gap a real film also absorbs with a phonon's help, as silicon does, and could be far more efficient.", "Without the coupling, by the same functional and shift, absorption would reach 1 per μm at 1.96 eV, which is 0.70 eV above its band gap of 1.26 eV; the spread between polarisations would be 0.54 eV; at 589 nm the absorption would be 8.8 per μm and the index 3.57; a film's efficiency would be 13.4%.", "The remaining notes are on the crystal's structure and ground state.", "An estimate puts this formula's other structure higher. It rests on a stored DFT result in the DFT code's r²SCAN, shifted by a fit to the scale of the DFT code's r²SCAN+rVV10. Only the shift depends on a structure that a learned potential relaxed."]}, "run_times": {"this_property": ["r²SCAN single point, 2 runs (6 atoms): 6 s (4×4×4 k-mesh) and 11 s (288 k-points) on 4 vCPUs (Intel Xeon).", "r²SCAN single point with band energies, 4 runs (6 atoms, 135 k-points): from 9 s (bands at 26 k-points) to 18 s (bands at 114 k-points) on 4 vCPUs (Intel Xeon), summing to 45 s.", "HSE06 single point with band energies (6 atoms, 5×5×5 k-mesh, bands at 5 k-points): 19 s on 16 vCPUs (AMD EPYC).", "r²SCAN+SOC single point with band energies (6 atoms, 5×5×5 k-mesh, with a search for the band edges over many further k-points): 7 s on 16 vCPUs (Intel Xeon).", "r²SCAN+SOC single point with independent-particle optics (6 atoms, 336 k-points, 9,072-point k-mesh for the optics, 166 bands): 8.6 min on 16 vCPUs (Intel Xeon).", "r²SCAN single point with independent-particle optics (6 atoms, 336 k-points, 9,072-point k-mesh for the optics, 83 bands): 50 s on 16 vCPUs (Intel Xeon).", "r²SCAN single point with independent-particle optics (6 atoms, 180 k-points, 83 bands, k·p interpolation between the k-points): 49 s on 4 vCPUs (Intel Xeon).", "Together these used 2.8 vCPU-hours."]}}